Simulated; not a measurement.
{"series": "Capture at the levels of C_O–H_i in α-Al₂O₃", "what_changes": "the charge", "about": "These values are gathered from the members' own records, and the series may have further members that aren't given here. A pair of members is compared in the methods that have both. The methods disagree on it if two put it in opposite orders, each by more than any stated margin, and it's otherwise too close to tell if one is within that margin. Signs are counted likewise. A percentage is null where the mean size is within the margin. Agreement between methods doesn't show that they're right.", "quantities": [{"quantity": "the level above the valence band, in eV", "methods_and_checks": ["DFT, in supercells of 120 to 224 sites, with the screened hybrid HSE06, r²SCAN with 1/ε∞ of exact exchange (DD-r²SCAN), the middle-range hybrid HISS and plain r²SCAN. Each has its own band edges and its own curves, along the line between the two charges' minima. A small v is a vacancy. HSE06's levels passed their lab check, missing 55 measured ones, mostly in Si, Ge and GaN, by 0.13 eV on average (10% of the gap), while HISS's and r²SCAN's failed it. HSE06's differences within a host missed by 0.14 eV, nearly their own mean size, its only three in oxides were about 0.4 eV too shallow, and no gate oxide or silicon nitride was checked."], "members": [{"member": "(+3/+2)", "note": "+2 is never the stable charge. Its own record has further notes. In C_O–H_i(+3), C has left its site.", "HSE06": 2.8, "DD-r²SCAN": 3.73, "HISS": 3.44, "r²SCAN": 1.77}, {"member": "(+2/+1)", "note": "+2 is never the stable charge. Its own record has further notes.", "HSE06": 1.89, "DD-r²SCAN": 3.01, "HISS": 2.53, "r²SCAN": 1.14}, {"member": "(+1/0)", "note": "Its own record has further notes.", "HSE06": 2.57, "DD-r²SCAN": 3.41, "HISS": 3.11, "r²SCAN": 1.57}, {"member": "(0/-1)", "HSE06": 3.61, "DD-r²SCAN": 4.8, "HISS": 4.3, "r²SCAN": 2.94}], "agreement": {"margin": 0.03, "all methods": {"on_each_member's_sign": {"agree": 4, "disagree": 0}, "on_each_pair's_order": {"agree": 6, "disagree": 0}}, "DD-r²SCAN against HSE06": {"on_each_member's_sign": {"agree": 4, "disagree": 0}, "on_each_pair's_order": {"agree": 6, "disagree": 0}, "mean_difference": 1.02, "mean_absolute_difference_as_percent_of_the_mean_size": 37.5, "mean_absolute_difference_in_changes_between_members_as_percent_of_their_mean_size": 23.0}, "HISS against HSE06": {"on_each_member's_sign": {"agree": 4, "disagree": 0}, "on_each_pair's_order": {"agree": 6, "disagree": 0}, "mean_difference": 0.627, "mean_absolute_difference_as_percent_of_the_mean_size": 23.1, "mean_absolute_difference_in_changes_between_members_as_percent_of_their_mean_size": 8.3}, "r²SCAN against HSE06": {"on_each_member's_sign": {"agree": 4, "disagree": 0}, "on_each_pair's_order": {"agree": 6, "disagree": 0}, "mean_difference": -0.862, "mean_absolute_difference_as_percent_of_the_mean_size": 31.7, "mean_absolute_difference_in_changes_between_members_as_percent_of_their_mean_size": 24.7}}}, {"quantity": "the mean of the two charges' relaxation energies, in eV", "methods_and_checks": ["DFT, in supercells of 120 to 224 sites, with the screened hybrid HSE06, r²SCAN with 1/ε∞ of exact exchange (DD-r²SCAN), the middle-range hybrid HISS and plain r²SCAN. Each has its own band edges and its own curves, along the line between the two charges' minima. A small v is a vacancy. These missed their lab check: 20 in HSE06, mostly in GaN, were too large by 0.17 eV on average (53% of their mean), as an offset and not a factor, though changes within a host were good to 28%."], "members": [{"member": "(+3/+2)", "note": "+2 is never the stable charge. Its own record has further notes. In C_O–H_i(+3), C has left its site.", "HSE06": 3.58, "DD-r²SCAN": 3.84, "HISS": 3.88, "r²SCAN": 3.38}, {"member": "(+2/+1)", "note": "+2 is never the stable charge. Its own record has further notes.", "HSE06": 1.84, "DD-r²SCAN": 2.01, "r²SCAN": 1.76}, {"member": "(+1/0)", "note": "Its own record has further notes.", "HSE06": 3.36, "DD-r²SCAN": 3.6, "HISS": 3.7, "r²SCAN": 2.99}, {"member": "(0/-1)", "HSE06": 1.56, "DD-r²SCAN": 1.67, "HISS": 1.68, "r²SCAN": 1.51}]}, {"quantity": "the classical barrier to capturing an electron, in eV, where the level is in the gap and the curves give one under 2.5", "methods_and_checks": ["DFT, in supercells of 120 to 224 sites, with the screened hybrid HSE06, r²SCAN with 1/ε∞ of exact exchange (DD-r²SCAN), the middle-range hybrid HISS and plain r²SCAN. Each has its own band edges and its own curves, along the line between the two charges' minima. A small v is a vacancy. These missed their lab check: half of 16 in HSE06 were 0.12 to 2.3 eV where the measured activation energy is under 0.09, so a high one doesn't show that the real capture is slow."], "members": [{"member": "(+3/+2)", "note": "+2 is never the stable charge. Its own record has further notes. In C_O–H_i(+3), C has left its site. HSE06's, DD-r²SCAN's and HISS's rest on an extended curve."}, {"member": "(+2/+1)", "note": "+2 is never the stable charge. Its own record has further notes. HSE06's is over 2.5."}, {"member": "(+1/0)", "note": "Its own record has further notes. HSE06's, DD-r²SCAN's, HISS's and r²SCAN's rest on an extended curve.", "HSE06": 0.06}, {"member": "(0/-1)"}]}, {"quantity": "the classical barrier to capturing a hole, in eV, where the level is in the gap and the curves give one under 2.5", "methods_and_checks": ["DFT, in supercells of 120 to 224 sites, with the screened hybrid HSE06, r²SCAN with 1/ε∞ of exact exchange (DD-r²SCAN), the middle-range hybrid HISS and plain r²SCAN. Each has its own band edges and its own curves, along the line between the two charges' minima. A small v is a vacancy. These missed their lab check: half of 16 in HSE06 were 0.12 to 2.3 eV where the measured activation energy is under 0.09, so a high one doesn't show that the real capture is slow."], "members": [{"member": "(+3/+2)", "note": "+2 is never the stable charge. Its own record has further notes. In C_O–H_i(+3), C has left its site.", "HSE06": 0.02, "DD-r²SCAN": 0.06, "HISS": 0.0}, {"member": "(+2/+1)", "note": "+2 is never the stable charge. Its own record has further notes.", "HSE06": 0.01, "HISS": 0.09, "r²SCAN": 0.04}, {"member": "(+1/0)", "note": "Its own record has further notes.", "r²SCAN": 0.0}, {"member": "(0/-1)", "note": "HISS's rests on an extended curve."}]}]}